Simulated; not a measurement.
{"formula": "AgTaO2F2", "space_group": "P2_1/m", "property": "orbital make-up of the electronic states", "method": {"name": "r²SCAN, with Löwdin's projections of the states", "program": "our DFT code", "known_error": "In our tests on 61 crystals, our DFT code and VASP agreed within 0.05 eV on a centre and 1 point on a share nine times in ten, but another choice of orbitals often changes a share by 10 to 60% of itself, and typically moves a centre by 0.1 eV, or by 0.3 for an early metal's d and 0.7 for a metal's p."}, "notes": ["Our DFT code projects the states on free atoms' orbitals, made orthogonal by Löwdin's method, and our own script averages over energy, so counts and shares are approximate.", "A shell's centre is the mean energy of the middle 80% of its filled states, over all its element's atoms, and its marks are the means around their 10% and 90% points. Its count includes its share of the bonds, so a formally empty shell has one too.", "What a shell has below the lowest energy that is counted, as in the 2s bands of N, O and F, is left out, so its count can be short.", "Energies are from the valence-band top, and states are counted down to −12 eV. A shell may have gaps between its marks, so its centre is a mean and needn't be a level. Weight in a distant band can pull a mark far out, and the centre too.", "The shares of the highest filled and the lowest empty state are means over any states that are degenerate with them. Those within 0.3 eV can differ, since a flatter band nearby can outweigh that state.", "These states are calculated without spin–orbit coupling, which would split Ta 5d.", "The remaining notes are on the crystal's structure and ground state.", "r²SCAN puts Cu's and Ag's filled d levels too high, so such a compound's gap is typically 0.8 to 1.5 eV too narrow, and can close."], "caution": "Some of these results are doubtful; see the notes after them.", "values": {"filled_shells": {"Ag 4d": {"electrons_per_atom": 9.9, "centre_eV": -1.26, "lower_mark_eV": -3.2, "upper_mark_eV": -0.4}, "Ta 5d": {"electrons_per_atom": 2.3, "centre_eV": -4.84, "lower_mark_eV": -6.2, "upper_mark_eV": -1.9}, "O 2p": {"electrons_per_atom": 4.9, "centre_eV": -3.35, "lower_mark_eV": -5.7, "upper_mark_eV": -1.5}, "F 2p": {"electrons_per_atom": 5.6, "centre_eV": -4.46, "lower_mark_eV": -6.1, "upper_mark_eV": -2.7}}, "shares_within_0.3_eV_of_the_valence_band_top_percent": {"Ag 4d": 71, "O 2p": 16, "F 2p": 5, "Ta 5d": 3, "the rest": 4}, "shares_within_0.3_eV_of_the_conduction_band_bottom_percent": {"Ta 5d": 25, "O 2p": 5, "F 2p": 4, "Ag 4d": 3, "the rest": 62}, "shares_of_the_highest_filled_state_percent": {"Ag 4d": 67, "O 2p": 20, "F 2p": 6, "Ta 5d": 2, "the rest": 5}, "shares_of_the_lowest_empty_state_percent": {"O 2p": 7, "Ag 4d": 5, "Ta 5d": 3, "F 2p": 1, "the rest": 84}}, "structure": {"cell": {"a": 6.184, "b": 3.795, "c": 7.375, "beta": 86.86}, "sites": [["Ag", "2e", 0.1228, 0.25, 0.3874], ["Ta", "2e", 0.3448, 0.25, 0.8616], ["O", "2e", 0.1549, 0.25, 0.6881], ["O", "2e", 0.5944, 0.25, 0.0902], ["F", "2e", 0.1421, 0.25, 1.0703], ["F", "2e", 0.6052, 0.25, 0.6981]], "relaxed_in": "r²SCAN", "starting_structure": "a calculated one from the Open Quantum Materials Database"}, "ground_state": {"method": "r²SCAN", "program": "our DFT code", "energy_above_hull_meV_per_atom": 19, "magnetic_order": "none"}, "notes_on_the_results": {"notes": ["The rest of the states lies in shells that aren't named, such as most elements' outer s, or in no orbital, as between the atoms. At the conduction-band bottom it is so large that the named shells are a poor description. Most metals' empty p shells aren't projected on, so their neighbours' counts and shares take in part of that weight.", "The remaining notes are on the crystal's structure and ground state.", "The crystal's relaxation moved far from the starting structure."]}, "run_times": {"this_property": ["Our DFT code, r²SCAN single point with density of states (12 atoms, 112 k-points, 1,080-point k-mesh for the density of states): 17 s on 16 vCPUs (AMD EPYC)."]}}